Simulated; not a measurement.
{"film": "amorphous In–Ga–Zn oxide (In:Ga:Zn = 3:1:2)", "defect": "two added H, from a split H₂", "method": "Plane-wave PAW DFT in VASP 6.6.1, with the potentials In_d, Ga_d_GW, Zn, O and H, at 450 eV, in a periodic amorphous cell of about 72 metal atoms, made self-consistent at the one k-point (¼, ¼, ¼). Each run begins with a rough one in PBEsol, which in a charged cell gives a BRMIX warning, as it starts from neutral atoms. Every run is a single point at a structure that r²SCAN relaxed in our DFT code, in a cell that a learned potential had quenched. A defect's structure is a minimum from a search about one site. It needn't be the lowest there, nor its charge the stable one. The cell has one defect for about 100 O, and a uniform background cancels any charge. Its O are matched to the perfect film's by the least movement, which also names any vacant site, and a distance from the defect is from the nearest of that site and its H. r²SCAN and LAK are meta-GGAs, and HSE06 is a screened hybrid. A shift is a core electron's binding energy, as XPS sees it, less its element's mean in the perfect cell. An initial-state shift has no hole, and is that of the depth of r²SCAN's 1s level, for the metals too. A shift with the hole comes from the cost in total energy of taking an electron from one atom's O 1s, In 3d, Ga 2p or Zn 2p shell and out of the cell, while the valence electrons relax, without spin, and the atoms and the other core electrons are held. That cost less the 1s level's depth is set against its mean over eight O, or two atoms of that metal, drawn at random from the perfect cell, and the difference is added to the initial-state shift. A defect's cell is aligned with the perfect one on the levels of the half of the atoms that lie furthest from the defect. The atoms described are any hydroxyl's O, the nearest metal to any H on metal and, where electrons are trapped, the nearby metal or pair of metals whose spheres gain most s electrons in r²SCAN. Beside an H, those must also match the metals that hold the electrons in our DFT code. If that leaves no O or no metal, the most changed one is added, which is that within 4 Å whose 1s level the defect moves most, up or down. In, Ga and Zn count as bonded to O within 2.65, 2.35 and 2.5 Å, and to H within 2.45, 2.2 and 2.25, and H to O within 1.3.", "film's_making": "The film is modelled by 7 cubic, periodic and stoichiometric cells of 168 atoms, with no surface and no hydrogen of their own. A learned potential cooled each from a melt, at 10 K/ps from 1,900 to 700 K, at no pressure. 1 more of this film's cells was dropped for beginning to crystallise. r²SCAN relaxed the cells to zero pressure, though a cube keeps a shear stress of about 1 GPa, and aged them: it put a vacancy (neutral, and +2) or a proton at each O, or a hydride beside each metal atom, relaxed, undid that and relaxed again, and kept any form that was over 0.04 eV lower with no O–O or metal–metal bond. A wider search can still find lower ones. A sputtered or ALD film isn't made so, and its structure may differ.", "known_errors": "An initial-state shift can have the wrong sign beside a defect: in our first 450 or so defects, r²SCAN's hole added 0.4 to 1.0 eV at a hydroxyl, and took 0.3 to 1.0 eV from a metal with trapped electrons, 0.2 ± 0.1 from a hydride's metal and 0.1 ± 0.2 from an O beside a vacancy. Beside a charged defect that was alone, with no free carriers, the shifts would be roughly 0.2 eV higher for each positive charge and lower for each negative one, which can be 100% of them, and that isn't added. The few drawn atoms leave the zero of the shifts with a hole unsure by about 0.04 eV, or 8% of a shift of 0.5 eV. In five defects' cells, a cutoff of 600 eV or four k-points moved r²SCAN's shifts by at most 0.01 eV, or 2% of their mean size. Between gases, such shifts were within about 5% of those of PySCF with all electrons, though each metal had only two or three gases. No larger cell was tried, and no second code has repeated a film.", "lab_check": "Against hydroxyls' measured O 1s shifts in eight crystalline hydroxides and oxyhydroxides, r²SCAN's were 14% (0.16 eV) off on average, mostly too small, which passes our bar of 25%. LAK's and HSE06's were 12% off. In amorphous InGaZnO₄, ZnGa₂O₄ and ZnAl₂O₄, seven separations of O 1s from a metal's line, less the same in that metal's own oxide, were 92% (0.23 eV) off in r²SCAN, which misses that bar, though the sources themselves scatter by 0.1 to 0.3 eV. The shifts of metal–metal bonds in GaSe and InSe had the right sign and were 33% too small, but are too few for a test. No shift at a vacancy or a hydride was checked.", "series": "XPS shifts: split H₂ molecules in amorphous In–Ga–Zn oxide (In:Ga:Zn = 3:1:2)", "cell": {"name": "cell 7, site 144", "atoms_with_no_defect": "In36 Ga12 Zn24 O96", "side_Å": 12.89, "film's_density_g/cm³": 6.19}, "charge": "0", "hydrogen_is": "one H on metal and a hydroxyl", "atoms_within_4_Å_of_the_defect_or_described_below,_by_their_numbers_in_this_cell,_xyz_in_Å": "H 168: 0.00 0.00 0.00; H 169: -0.26 0.07 -1.86; O 117: 0.06 0.04 0.98; Zn 64: -1.88 -0.04 -2.10; Zn 68: 0.98 0.53 -3.23; Ga 39: -1.02 1.53 1.46; Zn 65: 2.12 0.80 1.01; O 122: 2.57 -0.31 -0.49; O 83: -1.36 2.27 -0.15; In 31: -0.63 -2.12 1.59; O 139: -1.95 -0.66 -3.94; O 156: 1.24 2.37 -2.55; Zn 67: 0.17 2.95 -1.07; O 129: -1.15 -2.79 -0.39; O 111: 1.54 2.66 0.45; O 152: 1.10 -1.02 -4.45; O 102: 1.35 -2.62 1.11; Ga 46: 2.46 -2.13 -0.31; O 91: -3.30 1.33 -2.05; O 150: -2.72 -1.50 1.38; O 108: 0.08 1.54 -4.91; O 76: -3.38 -1.29 -1.65; O 144: 1.70 -2.98 -1.74; O 164: -2.22 0.99 2.74; Ga 45: -0.01 -3.66 -1.54; Ga 36: -2.94 -2.33 -0.26; In 11: -0.66 -2.22 -4.84; O 147: -0.16 2.76 2.60; O 107: 3.13 0.65 -3.58; In 32: -1.95 1.07 -5.24; O 154: 2.54 1.05 2.90", "about_this_form": ["The film doesn't go back once this defect is undone, so its changes include a lasting rearrangement."], "atoms": [{"line": "O 1s of atom 117", "is": "a hydroxyl's O", "neighbours_(and_how_many_O_each_metal_has)": "Ga at 1.90 Å (4 O), Zn at 2.20 Å (4 O), In at 2.34 Å (6 O); H at 0.979 Å", "from_the_defect_Å": 0.98, "in_the_perfect_film": "Ga at 1.80 Å (4 O), Zn at 1.94 Å (4 O), In at 2.12 Å (6 O)", "moved_from_there_Å": 0.21, "initial-state_shift_in_r²SCAN_eV": 1.61, "of_which_the_change_from_the_perfect_film_eV": 2.1, "shift_with_the_hole_eV": {"r²SCAN": 2.44, "LAK": 2.59, "HSE06": 2.5}}, {"line": "Zn 2p of atom 64", "is": "the nearest metal to an H on metal", "neighbours": "O at 1.95, 1.97 and 2.00 Å; H at 1.64 Å; nearest metal Zn at 3.12 Å", "from_the_defect_Å": 1.64, "in_the_perfect_film": "O at 1.89, 1.93, 2.05 and 2.17 Å; nearest metal Ga at 3.12 Å", "moved_from_there_Å": 0.45, "initial-state_shift_in_r²SCAN_eV": 0.46, "of_which_the_change_from_the_perfect_film_eV": 0.21, "shift_with_the_hole_eV": {"r²SCAN": 0.11, "LAK": 0.05, "HSE06": 0.12}}], "other_atoms_within_4_Å": {"columns": "the atom (and its neighbours), its distance from the defect in Å, its initial-state shift in r²SCAN, and the change in that from the perfect film, in eV", "rows": ["Zn 68 (4 O and 1 H, was 4 O) 1.90 0.26 0.11", "Ga 39 (4 O) 2.35 0.59 0.55", "Zn 65 (4 O) 2.48 0.58 0.65", "O 122 (InGaZn) 2.63 0.28 0.14", "O 83 (InGaZn, was InGaZn2) 2.65 0.17 -0.42", "In 31 (6 O) 2.72 -0.08 0.39", "O 139 (In3Zn, was In2Zn2) 2.78 -0.37 -0.10", "O 156 (In2Zn2) 2.83 -0.16 -0.20", "Zn 67 (4 O) 3.01 0.35 -0.07", "O 129 (InGa2) 3.04 0.28 0.17", "O 111 (In2Zn2) 3.10 0.37 0.04", "O 152 (In3Zn) 3.13 -0.16 -0.30", "O 102 (In2Ga) 3.15 0.08 0.11", "Ga 46 (4 O) 3.27 0.14 0.12", "O 91 (In3Zn) 3.29 -0.28 -0.07", "O 150 (In2Ga) 3.40 -0.08 0.21", "O 108 (In3Zn) 3.41 -0.23 0.14", "O 76 (In2GaZn) 3.41 -0.18 -0.28", "O 144 (InGa2) 3.63 0.23 0.11", "O 164 (In3Ga, was In2Ga) 3.66 0.49 0.52", "Ga 45 (4 O) 3.75 -0.12 0.08", "Ga 36 (4 O) 3.76 -0.03 -0.02", "In 11 (6 O) 3.78 -0.25 -0.32", "O 147 (In3Ga) 3.79 0.90 0.20", "O 107 (In3Zn, was In4) 3.84 -0.13 -0.03", "In 32 (6 O) 3.91 0.00 0.29", "O 154 (In2Zn2) 4.00 0.74 0.22"]}, "initial-state_shifts_in_r²SCAN_of_the_cell's_95_O_other_than_a_hydroxyl's": {"mean_change_from_the_perfect_film_of_the_17_within_4_Å_eV": 0.03, "greatest_eV": {"here": 0.93, "at_the_same_sites_in_the_perfect_film": 0.93}, "number_over_+0.8_eV": {"here": 3, "at_the_same_sites_in_the_perfect_film": 1}}, "mean_seconds_for_one_hole_on_16_vCPUs,_with_the_last_two_starting_from_r²SCAN's_orbitals": {"the start in PBEsol": 380, "r²SCAN": 614, "LAK": 740, "HSE06": 3508}, "run_times": ["r²SCAN ground state, with core levels and field gradients, in VASP, 2 runs (168 to 170 atoms): 721 to 880 s each on 16 vCPUs (AMD EPYC).", "single points with a core hole in r²SCAN, then LAK, then HSE06, in VASP, 2 runs (170 atoms): 3,862 to 6,623 s each on 16 vCPUs (AMD EPYC).", "LAK ground state, with core levels and field gradients, in VASP (170 atoms): 894 s on 16 vCPUs (AMD EPYC).", "HSE06 ground state, with core levels and field gradients, in VASP (170 atoms): 2,865 s on 16 vCPUs (AMD EPYC)."]}